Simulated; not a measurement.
{"formula": "Fr2BaP2O6", "space_group": "R-3m", "property": "relaxed structure and formation energy", "method": {"name": "r²SCAN", "program": "dft", "known_error": "On oxides and halides in our tests, it missed measured formation enthalpies by 0.07 eV per atom and volumes by 1% on average."}, "notes": ["A learned potential took the relaxation's first steps, and DFT finished it. No distortion of lower symmetry was looked for, except any that an order of spins or orbitals brings, so the crystal may be unstable against one.", "The values with spin–orbit coupling rest on a further run, with no atom moved. All the others leave it out.", "The hull is built from a list of measured and predicted phases of these elements, in the same method. Most of those were relaxed by a learned potential and then loosely by DFT, which in a few left the potential's cell as it was.", "Our list of phases has no other structure of this formula, so none was compared.", "Nearly all the compounds of Fr from which the hull is built are copies of like elements' compounds, so a missing competing phase is likelier than usual.", "Francium has no stable isotope, so this crystal is radioactive.", "The gap in r²SCAN is typically 20 to 30% too narrow, by our tests."], "values": {"formation_energy_eV_per_atom": -2.575, "energy_above_hull_meV_per_atom": 9, "band_gap_eV": 4.93, "gap_is_direct": false, "least_direct_gap_eV": 5.26, "density_g_per_cm3": 5.72, "volume_Å3_per_atom": 19.56, "magnetic_order": "none", "formation_energy_with_spin_orbit_eV_per_atom": -2.575, "band_gap_with_spin_orbit_eV": 4.93, "least_direct_gap_with_spin_orbit_eV": 5.25, "dimensions_of_bonding": 3, "is_polar": false, "nearest_neighbours_Å": {"P–O": 1.54, "Ba–O": 2.67, "Fr–O": 3.25}, "neighbours": {"Fr": "12 O (6 at 3.25, 3 at 3.51 and 3 at 3.65 Å) [distorted FrO₁₂ cuboctahedron]", "Ba": "6 O at 2.67 Å [BaO₆ octahedron]", "P": "3 O at 1.54 Å and 1 P at 2.20 Å", "O": "1 P at 1.54 Å, 1 Ba at 2.67 Å and 4 Fr (2 at 3.25, 1 at 3.51 and 1 at 3.65 Å)"}, "shortest_distances_of_other_pairs_Å": {"Fr–P": 3.7}, "lowest_mixture_of_other_formulas": [{"formula": "Fr4P2O7", "space_group": "P6_3/mmc", "share_of_atoms": 0.467, "formation_energy_eV_per_atom": -2.352, "structure_is_by_analogy": true}, {"formula": "Ba3(PO4)2", "space_group": "R-3m", "share_of_atoms": 0.342, "formation_energy_eV_per_atom": -3.151, "structure_is_from": "the Materials Project"}, {"formula": "Fr2BaP2O7", "space_group": "P2_1/c", "share_of_atoms": 0.143, "formation_energy_eV_per_atom": -2.674, "structure_is_by_analogy": true}, {"formula": "Fr3P7", "space_group": "P4_1", "share_of_atoms": 0.048, "formation_energy_eV_per_atom": -0.516, "structure_is_by_analogy": true}], "energy_above_that_mixture_meV_per_atom": 9}, "structure": {"cell": {"a": 6.41, "c": 18.139}, "sites": [["Fr", "6c", 0, 0, 0.2307], ["Ba", "3a", 0, 0, 0], ["P", "6c", 0, 0, 0.4393], ["O", "18h", 0.1326, 0.8674, 0.5853]], "relaxed_in": "r²SCAN", "before_relaxation": {"source": "a guess, made by putting other elements into another crystal's structure, with its cell estimated from like compounds, by learned potentials and a fit to DFT's volumes", "space_group": "R-3m", "cell": {"a": 6.372, "c": 18.602}, "sites": [["Fr", "6c", 0, 0, 0.2293], ["Ba", "3a", 0, 0, 0], ["P", "6c", 0, 0, 0.4401], ["O", "18h", 0.1348, 0.8652, 0.5838]]}}, "notes_on_the_results": {"notes": ["Through its 6 O, Ba shares corners with 6 P. Through its 3 O, P shares corners with 3 Ba. That count leaves out Fr.", "The formation energy is relative to bcc Fr (a calculated form, as the solid has never been made), bcc Ba, black P (measured enthalpies usually start from red P or else from white P, which lies higher) and O₂ molecules.", "The relaxed crystal is itself among the listed phases, one built by analogy with a form of Cs₂BaP₂O₆.", "No moments survive from a start with parallel spins.", "The band gap is indirect, from the zone-boundary point k = (0.5, 0, 0.5) to Γ. The least direct gap lies at Γ. Here k is in the reciprocal axes of the conventional cell."]}, "run_times": {"relaxation_and_ground_state": ["The learned potential PET-MAD, first guess at the structure, which DFT may not use (11 atoms): 10 s on 4 vCPUs (Intel Xeon).", "r²SCAN single point, 3 runs (11 atoms): from 7 s (3×3×3 k-mesh) to 19 s (200 k-points) on 4 vCPUs, summing to 38 s.", "r²SCAN relaxation (11 atoms, 50 k-points, 6 steps): 43 s on 4 vCPUs (Intel Xeon).", "r²SCAN single point with band energies, 3 runs (11 atoms, 50 k-points): from 13 s (bands at 18 k-points) to 19 s (bands at 50 k-points) on 4 vCPUs (Intel Xeon), summing to 47 s.", "r²SCAN+SOC single point with band energies (11 atoms, 3×3×3 k-mesh, bands at 9 k-points): 61 s on 4 vCPUs (Intel Xeon).", "Together these used 13 vCPU-minutes."]}}